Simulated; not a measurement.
{"formula": "Ra2RhNbO6", "space_group": "Fm-3m", "property": "relaxed structure and formation energy", "method": {"name": "r²SCAN", "program": "dft", "known_error": "On oxides and halides in our tests, it missed measured formation enthalpies by 0.07 eV per atom and volumes by 1% on average."}, "notes": ["A learned potential took the relaxation's first steps, and DFT finished it. No distortion of lower symmetry was looked for, except any that an order of spins or orbitals brings, so the crystal may be unstable against one.", "The values with spin–orbit coupling rest on a further run, with no atom moved. All the others leave it out.", "The hull is built from a list of measured and predicted phases of these elements, in the same method. Most of those were relaxed by a learned potential and then loosely by DFT, which in a few left the potential's cell as it was.", "In our tests the cohesive energies of 22 transition metals missed by 0.4 eV per atom on average, and a compound carries its elements' errors in proportion.", "The formation energy is relative to bcc Ra, fcc Rh, bcc Nb and O₂ molecules.", "Our list of phases has no other structure of this formula, so none was compared.", "Nearly all the compounds of Ra from which the hull is built are copies of like elements' compounds, so a missing competing phase is likelier than usual.", "Radium has no stable isotope, so this crystal is radioactive.", "In our tests on compounds of Rh, Ir, Pd, Pt or Au with oxygen or a halogen, the gap in r²SCAN was typically 30 to 50% narrower than HSE06's, which may itself be too wide."], "values": {"formation_energy_eV_per_atom": -2.564, "energy_above_hull_meV_per_atom": 0, "cohesive_energy_eV_per_atom": 5.75, "band_gap_eV": 1.23, "gap_is_direct": true, "least_direct_gap_eV": 1.23, "density_g_per_cm3": 8.96, "volume_Å3_per_atom": 13.79, "magnetic_order": "none", "formation_energy_with_spin_orbit_eV_per_atom": -2.565, "band_gap_with_spin_orbit_eV": 1.17, "least_direct_gap_with_spin_orbit_eV": 1.17, "dimensions_of_bonding": 3, "is_polar": false, "nearest_neighbours_Å": {"Nb–O": 2.01, "Rh–O": 2.09, "Ra–O": 2.9}, "neighbours": {"Ra": "12 O at 2.90 Å [RaO₁₂ cuboctahedron]", "Rh": "6 O at 2.09 Å [RhO₆ octahedron]", "Nb": "6 O at 2.01 Å [NbO₆ octahedron]", "O": "1 Nb at 2.01 Å, 1 Rh at 2.09 Å (Nb–O–Rh 180°) and 4 Ra at 2.90 Å"}, "shortest_distances_of_other_pairs_Å": {"Ra–Rh": 3.55, "Ra–Nb": 3.55}, "lowest_mixture_of_other_formulas": [{"formula": "Ra5Nb4O15", "space_group": "P-3m1", "share_of_atoms": 0.6, "formation_energy_eV_per_atom": -3.122, "structure_is_by_analogy": true}, {"formula": "Ra9Rh8O24", "space_group": "R-3c", "share_of_atoms": 0.325, "formation_energy_eV_per_atom": -1.879, "structure_is_by_analogy": true}, {"formula": "Ra3Rh14O28", "space_group": "P-1", "share_of_atoms": 0.056, "formation_energy_eV_per_atom": -1.284, "structure_is_by_analogy": true}, {"formula": "Rh", "share_of_atoms": 0.019}], "energy_above_that_mixture_meV_per_atom": -9}, "structure": {"cell": {"a": 8.201}, "sites": [["Ra", "8c", 0.25, 0.25, 0.25], ["Rh", "4a", 0, 0, 0], ["Nb", "4b", 0.5, 0.5, 0.5], ["O", "24e", 0.2552, 0, 0]], "relaxed_in": "r²SCAN", "before_relaxation": {"source": "a guess, made by putting other elements into another crystal's structure, with its cell estimated from like compounds, by learned potentials and a fit to DFT's volumes", "space_group": "Fm-3m", "cell": {"a": 8.21}, "sites": [["Ra", "8c", 0.25, 0.25, 0.25], ["Rh", "4a", 0, 0, 0], ["Nb", "4b", 0.5, 0.5, 0.5], ["O", "24e", 0.2561, 0, 0]]}}, "notes_on_the_results": {"notes": ["Through its 12 O, Ra shares faces with 6 Ra, 4 Rh and 4 Nb, and corners with 12 Ra. Through its 6 O, Rh shares faces with 8 Ra, and corners with 6 Nb. Through its 6 O, Nb shares faces with 8 Ra, and corners with 6 Rh.", "The relaxed crystal is itself among the listed phases, one built by analogy with a form of Ba₂RhNbO₆.", "No moments survive from a start with parallel spins.", "The band gap is direct, at X. The conduction bands are as low at Γ, to within 0.01 eV."]}, "run_times": {"relaxation_and_ground_state": ["The learned potential PET-MAD, first guess at the structure, which DFT may not use (10 atoms): 11 s on 4 vCPUs (AMD EPYC).", "r²SCAN single point, 3 runs (10 atoms): from 5 s (7×7×7 k-mesh) to 23 s (4×4×4 k-mesh, spin-polarised) on 4 vCPUs (Intel Xeon), summing to 36 s.", "r²SCAN relaxation (10 atoms, 4×4×4 k-mesh, 5 steps): 12 s on 4 vCPUs (Intel Xeon).", "r²SCAN single point with band energies, 2 runs (10 atoms, 4×4×4 k-mesh): 4 s (bands at 12 k-points) and 12 s (bands at 33 k-points) on 4 vCPUs (Intel Xeon).", "r²SCAN+SOC single point with band energies (10 atoms, 4×4×4 k-mesh, bands at 9 k-points): 55 s on 4 vCPUs (Intel Xeon).", "Together these used 8.7 vCPU-minutes."]}}